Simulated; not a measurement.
{"formula": "NaY(BH4)4", "space_group": "C222_1", "property": "surface energy and band edges", "of": {"face": "(1 1 1)", "terminations": ["H, with half a plane of H at 0.85 Å, B at 0.98 Å, Na at 1.07 Å, 2 H at 1.24 Å and H at 1.51 Å beneath it as cut", "H, with half a plane of H at 0.57 Å, B at 0.92 Å, H at 1.16 Å and H at 1.46 Å beneath it as cut"]}, "method": {"name": "r²SCAN on a slab", "program": "dft"}, "notes": ["The cut isn't flat, but goes round some atoms.", "The cut breaks 3.5 Na–H (2.29 to 2.55 Å) bonds per nm², besides 4.7 Na–H (2.65 to 2.85 Å) contacts, for the two new faces together.", "The slab's two sides differ, so its energy and stress are their means, and any pair of numbers is in the order of the terminations.", "The slab is bare and stoichiometric. A learned potential (PET-OMat) chose its cut.", "The remaining notes are on the crystal's structure and ground state.", "The gap in r²SCAN is typically 20 to 30% too narrow, by our tests."], "caution": "Some of these results are doubtful; see the notes after them.", "values": {"mean_surface_energy_J_per_m2": null, "ionisation_energy_eV": null, "electron_affinity_eV": null}, "structure": {"cell": {"a": 8.561, "b": 12.145, "c": 9.133}, "sites": [["Na", "4a", 0.0645, 0, 0], ["Y", "4b", 0, 0.6547, 0.25], ["B", "8c", 0.0019, 0.2276, 0.9698], ["B", "8c", 0.2382, 0.4614, 0.7508], ["H", "8c", -0.0003, 0.1729, 0.4211], ["H", "8c", 0.0314, 0.3241, 0.9998], ["H", "8c", 0.102, 0.1976, 0.8807], ["H", "8c", 0.125, 0.2255, 0.5942], ["H", "8c", 0.1411, 0.4948, 0.8395], ["H", "8c", 0.1438, 0.0149, 0.7433], ["H", "8c", 0.1755, 0.466, 0.6291], ["H", "8c", 0.236, 0.1362, 0.2764]], "relaxed_in": "r²SCAN", "starting_structure": "a calculated one from the Materials Project", "slab": {"atoms": 132, "thickness_A": 16.7, "surface_cell": {"a": 7.43, "b": 11.77, "gamma": 77.8}}}, "ground_state": {"method": "r²SCAN", "program": "dft", "energy_above_hull_meV_per_atom": 14, "magnetic_order": "none"}, "notes_on_the_results": {"notes": ["As cut, the slab has an electric field inside, from a polar cut or from charge that passes between its sides, and it wasn't relaxed. Another termination of this face needn't have one. Such a field tilts a slab's levels, and makes its energy depend on its thickness. So its figures are unreliable, and none is given as a value."], "on_the_method": {"known_error": "None applies, since it gives no value."}}, "run_times": {"this_property": ["The learned potential PET-OMat, first guess at the structure, which DFT may not use (44 atoms): 22 s on 4 vCPUs (AMD EPYC).", "The learned potential PET-OMat, screening and relaxations of candidate slabs, 7 runs: from 9 s (at most 128 atoms) to 23 min (at most 200 atoms, 8 faces) on 16 vCPUs (AMD EPYC), summing to 59 min.", "r²SCAN relaxation in a fixed cell, 8 runs (cell with vacuum): from 36 s (132 atoms, 4 k-points, 5 steps) to 97 s (220 atoms, 4 k-points, 8 steps) on 16 vCPUs (AMD EPYC), summing to 8.0 min.", "r²SCAN single point, 12 runs: from 10 s (44 atoms, 42 k-points) to 71 s (132 atoms, 6 k-points, cell with vacuum) on 16 vCPUs (AMD EPYC), summing to 6.9 min.", "r²SCAN single point, 3 runs (44 atoms): from 15 s to 26 s (both of those: 36 k-points) on 4 vCPUs (AMD EPYC), summing to 64 s.", "r²SCAN single point with band energies, 4 runs (cell with vacuum): from 43 s (132 atoms, 9 k-points, bands at 14 k-points) to 2.5 min (220 atoms, 6 k-points, bands at 14 k-points) on 16 vCPUs (AMD EPYC), summing to 5.6 min.", "r²SCAN single point with band energies, 2 runs (44 atoms, bands at 1 k-point): 16 s (16 k-points) and 17 s (3×3×3 k-mesh) on 4 vCPUs (AMD EPYC).", "HSE06 single point with band energies (44 atoms, 16 k-points, bands at 2 k-points): 20 s on 16 vCPUs (AMD EPYC).", "HSE06 single point, 2 runs (cell with vacuum): 43 s (88 atoms, 4 k-points) and 57 s (132 atoms, 2 k-points) on 16 vCPUs (AMD EPYC).", "Together these used 22 vCPU-hours.", "These runs were for 5 cuts of its faces together."]}}